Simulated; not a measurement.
{"formula": "RbBO2", "space_group": "R-3c", "property": "relaxed structure and ground state", "method": {"name": "r²SCAN+D4", "program": "dft", "in_general": "The crystal is relaxed with density functional theory in a plane-wave PAW code, using r²SCAN+D4, with spin. That is r²SCAN, a meta-GGA functional, with the D4 correction for dispersion forces. DFT starts from a learned potential's guess (PET-MAD or PET-OMat) where that lies near the starting structure, and from the starting structure too where the guess goes far. A few collinear magnetic orders are tried wherever a moment survives, and the relaxation keeps the starting symmetry unless such an order lowers it. All this is at 0 K, for perfectly ordered crystals, without zero-point energy, spin–orbit coupling or a Hubbard U. D4 adds an attraction between pairs of atoms, whose strength goes by their elements, their numbers of neighbours and their estimated charges, and a term for triples. For many elements the pairs' strength can change abruptly with the number of neighbours, which put steps of up to 40 meV per atom in the energies of their measured crystals as we scaled the cells. Such steps turned up with Be, Na, Mg, K, Ca, Cr, Mn, Fe, Co, Ni, Rb, Sr, Tc, Ru, Pd, In, Sn, Cs, Ba, Eu, Re, Os, Tl and Pb, though seldom with some of them. Smaller ones, of up to about 7 meV per atom, also turned up with some of the other elements, most often Mo and W."}, "notes": ["The dispersion term of r²SCAN+D4 can change abruptly with an atom's number of neighbours. As we scaled measured crystals' cells, this put steps of up to 11 meV per atom in the energies of some with Rb. We didn't check this crystal or its elements' references for such a step. One could make its cell and energy wrong."], "values": {"volume_Å3_per_atom": 15.9, "density_g_per_cm3": 3.35, "formation_energy_eV_per_atom": -2.453, "band_gap_eV": 4.63, "least_direct_gap_eV": 4.63, "magnetic_order": "none"}, "structure": {"cell": {"a": 13.168, "c": 7.622}, "sites": [["Rb", "18e", 0.439, 0, 0.25], ["B", "18e", 0.1097, 0, 0.25], ["O", "18e", 0.2096, 0, 0.25], ["O", "18e", 0.8952, 0, 0.25]], "relaxed_in": "r²SCAN+D4", "starting_structure": "a measured one from the Crystallography Open Database", "before_relaxation": {"space_group": "R-3c", "cell": {"a": 13.157, "c": 7.743}, "sites": [["Rb", "18e", 0.4382, 0, 0.25], ["B", "18e", 0.1092, 0, 0.25], ["O", "18e", 0.2091, 0, 0.25], ["O", "18e", 0.8954, 0, 0.25]]}}, "measured": ["Measured at an unlisted temperature: a = 13.157 Å and c = 7.743 Å (Schmid and Schnick, Acta Crystallographica C, 2004; COD 2014187). The relaxed volume is 1.4% smaller. In the measured cell, the relaxed fractional coordinates put every atom within 0.02 Å of its measured place."], "notes_on_the_results": {"notes": ["Relaxed RbBO₂: space group R-3c, 24 atoms in the primitive cell, 15.90 Å³ per atom, 3.35 g/cm³", "Neighbours: Rb has 7 O at 2.89 to 3.02 Å. B has 3 O (1 at 1.32 and 2 at 1.41 Å). O1 has 1 B at 1.32 Å and 5 Rb (2 at 2.89, 2 at 2.96 and 1 at 3.02 Å). O2 has 2 B at 1.41 Å (125° apart) and 2 Rb at 2.90 Å. The shortest Rb–B distance is 3.23 Å and Rb–Rb 3.50 Å.", "Formation energy: −2.453 eV per atom, from bcc Rb (space group Im-3m), α-rhombohedral B (space group R-3m) and O₂ molecules.", "Magnetism: no moments survive from a start with parallel spins.", "Band gap (r²SCAN+D4): 4.63 eV, direct, at Γ."]}, "run_times": {"this_calculation": ["The learned potential PET-MAD, first guess at the structure, which DFT may not use (24 atoms): 9 s on 4 vCPUs (AMD EPYC).", "r²SCAN+D4 single point, 2 runs (24 atoms): 9 s (5×5×5 k-mesh) and 13 s (3×3×3 k-mesh, spin-polarised) on 4 vCPUs (AMD EPYC).", "r²SCAN+D4 relaxation (24 atoms, 3×3×3 k-mesh, 7 steps): 9 s on 16 vCPUs (AMD EPYC).", "r²SCAN+D4 single point with band energies (24 atoms, 3×3×3 k-mesh, bands at 44 k-points): 5 s on 16 vCPUs (AMD EPYC).", "r²SCAN+D4 single point with band energies (24 atoms, 3×3×3 k-mesh, bands at 3 k-points): 5 s on 4 vCPUs (AMD EPYC).", "Together these used 6.1 vCPU-minutes."]}}